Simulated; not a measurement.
{"formula": "LaTa7O19", "space_group": "P-6c2", "property": "phonon spectrum", "method": {"name": "harmonic phonons by finite displacements in r²SCAN", "program": "The DFT code for the forces and phonopy 4.13 for the interpolation, with our own scripts for the force constants and sums", "known_error": "In our tests of r²SCAN on insulators without moments, the highest optical frequency at Γ, without any longitudinal shift, was typically 1.3% from the measured one (91 crystals) and the entropy at 298 K 1.2% (62), with nine in ten within about 6 and 4%, but one soft polar mode was 30% too low."}, "notes": ["The force constants are from frozen waves at 4 distinct wavevectors, on a superlattice that is at least 12 Å across.", "The LO–TO splitting is from Born charges and ε∞ found by perturbation theory with r²SCAN.", "The sums over the modes are given whether or not the crystal survives to each temperature, and leave out anharmonicity and thermal expansion.", "An instability between the calculated wavevectors could be missed, as could a weak one to a uniform strain.", "The Debye temperature is that of a Debye spectrum with the same mean frequency, and can lie far from the usual one, which rests on the sound waves.", "The values leave out spin–orbit coupling.", "The remaining notes are on the crystal's structure and ground state.", "In a wide-gap oxide of Ti, V, Nb, Ta, Mo or W, the gap in r²SCAN is typically 0 to 15% below the measured edge of absorption, by our tests.", "With spin–orbit coupling a gap in r²SCAN is usually too narrow, so it needn't be nearer the real one than the gap without."], "caution": "Some of these results are doubtful; see the notes after them.", "structure": {"cell": {"a": 6.243, "c": 20.029}, "sites": [["La", "2a", 0, 0, 0], ["Ta", "2c", "1/3", "2/3", 0], ["Ta", "12l", 0.0265, 0.3351, 0.1563], ["O", "4g", 0, 0, 0.1327], ["O", "4h", "1/3", "2/3", 0.1681], ["O", "6k", 0.0425, 0.2905, 0.25], ["O", "12l", 0.0977, 0.3888, 0.0575], ["O", "12l", 0.4206, 0.0877, 0.6538]], "relaxed_in": "r²SCAN", "starting_structure": "a calculated one from the Materials Project"}, "values": {"has_imaginary_modes": false, "highest_frequency_cm-1": 991, "optical_frequencies_at_gamma_cm-1": [42, 42, 49, 49, 56, 56, 83, 83, 95, 95, 95, 95, 99, 104, 104, 126, 135, 135, 151, 151, 154, 155, 155, 156, 157, 159, 159, 161, 161, 161, 163, 163, 169, 177, 177, 182, 189, 189, 190, 190, 198, 198, 206, 206, 219, 221, 221, 221, 223, 223, 223, 227, 228, 233, 233, 239, 244, 245, 245, 259, 259, 267, 267, 270, 276, 276, 285, 285, 298, 298, 306, 306, 309, 312, 312, 315, 321, 322, 324, 324, 339, 342, 342, 345, 346, 346, 352, 352, 352, 355, 355, 356, 389, 389, 392, 399, 399, 404, 404, 412, 412, 418, 424, 435, 437, 441, 462, 462, 466, 466, 466, 474, 476, 476, 488, 488, 488, 490, 490, 528, 530, 530, 566, 566, 569, 569, 572, 576, 610, 610, 618, 621, 624, 626, 643, 643, 643, 643, 662, 662, 668, 668, 695, 695, 700, 700, 769, 854, 854, 871, 871, 873, 873, 915, 915, 917, 917, 939, 991], "frequencies_at_zone_boundary_cm-1": {"M": [22, 29, 37, 46, 62, 71, 74, 81, 83, 84, 86, 87, 93, 94, 98, 112, 114, 122, 122, 123, 124, 125, 126, 131, 145, 145, 148, 154, 163, 165, 166, 167, 171, 172, 172, 179, 179, 180, 182, 183, 188, 189, 198, 202, 203, 209, 212, 217, 220, 221, 221, 230, 230, 233, 235, 235, 242, 242, 247, 251, 255, 256, 260, 261, 263, 266, 276, 282, 282, 282, 290, 290, 293, 294, 300, 301, 302, 303, 310, 310, 311, 318, 319, 321, 331, 332, 337, 337, 342, 342, 354, 358, 365, 377, 380, 381, 390, 391, 393, 404, 404, 410, 415, 415, 427, 429, 439, 442, 446, 455, 459, 460, 476, 485, 488, 490, 500, 510, 514, 521, 525, 544, 556, 562, 566, 575, 577, 578, 592, 597, 603, 603, 606, 613, 635, 642, 643, 644, 654, 660, 660, 664, 691, 694, 711, 711, 719, 719, 759, 767, 821, 827, 841, 854, 877, 877, 877, 885, 906, 909, 934, 940], "A": [25, 25, 25, 25, 55, 55, 55, 55, 57, 57, 86, 86, 86, 86, 109, 109, 115, 115, 115, 115, 146, 146, 154, 154, 154, 154, 156, 156, 161, 161, 161, 161, 163, 163, 172, 172, 172, 172, 189, 189, 189, 189, 198, 198, 209, 209, 209, 209, 213, 213, 225, 225, 228, 228, 233, 233, 238, 238, 238, 238, 241, 241, 262, 262, 262, 262, 281, 281, 281, 281, 302, 302, 302, 302, 313, 313, 318, 318, 318, 318, 319, 319, 337, 337, 346, 346, 346, 346, 351, 351, 351, 351, 354, 354, 395, 395, 395, 395, 403, 403, 408, 408, 408, 408, 422, 422, 438, 438, 463, 463, 469, 469, 469, 469, 469, 469, 483, 483, 489, 489, 489, 489, 540, 540, 540, 540, 574, 574, 598, 598, 598, 598, 619, 619, 625, 625, 643, 643, 643, 643, 665, 665, 665, 665, 698, 698, 698, 698, 769, 769, 854, 854, 872, 872, 872, 872, 916, 916, 916, 916, 991, 991], "L": [26, 26, 41, 41, 75, 75, 76, 76, 83, 83, 87, 87, 92, 92, 104, 104, 115, 115, 119, 119, 125, 125, 128, 128, 142, 142, 158, 158, 165, 165, 166, 166, 170, 170, 176, 176, 179, 179, 183, 183, 186, 186, 202, 202, 203, 203, 216, 216, 221, 221, 231, 231, 233, 233, 235, 235, 237, 237, 250, 250, 255, 255, 260, 260, 268, 268, 277, 277, 282, 282, 291, 291, 294, 294, 298, 298, 304, 304, 312, 312, 316, 316, 319, 319, 325, 325, 335, 335, 343, 343, 361, 361, 369, 369, 382, 382, 386, 386, 404, 404, 408, 408, 416, 416, 422, 422, 444, 444, 451, 451, 457, 457, 485, 485, 489, 489, 500, 500, 520, 520, 532, 532, 555, 555, 567, 567, 586, 586, 595, 595, 602, 602, 608, 608, 638, 638, 643, 643, 656, 656, 664, 664, 692, 692, 711, 711, 719, 719, 763, 763, 824, 824, 848, 848, 877, 877, 881, 881, 908, 908, 937, 937]}, "dispersion_cm-1": {"(ζ, 0, 0)": {"ζ = 0": [0, 0, 0, 42, 42, 49, 49, 56, 56, 83, 83, 95, 95, 95, 98, 99, 104, 104, 126, 135, 135, 151, "…", 898, 915, 915, 917, 917, 939, 991], "ζ = 1/4*": [42, 45, 51, 55, 59, 62, 66, 68, 74, 82, 85, 93, 94, 98, 99, "…", 896, 912, 914, 937, 954], "ζ = 1/2": [22, 29, 37, 46, 62, 71, 74, 81, 83, 84, 86, 87, 93, 94, 98, "…", 885, 906, 909, 934, 940]}, "(ζ, ζ, 0)": {"ζ = 0": [0, 0, 0, 42, 42, 49, 49, 56, 56, 83, 83, 95, 95, 95, 98, 99, 104, 104, 126, 135, 135, 151, "…", 898, 915, 915, 917, 917, 939, 991], "ζ = 1/3": [15, 23, 24, 30, 35, 37, 40, 42, 70, 73, 74, 76, 89, 90, 100, "…", 873, 914, 917, 924, 931], "ζ = 1/2": [22, 29, 37, 46, 62, 71, 74, 81, 83, 84, 86, 87, 93, 94, 98, "…", 885, 906, 909, 934, 940]}, "(0, 0, ζ)": {"ζ = 0": [0, 0, 0, 42, 42, 49, 49, 56, 56, 83, 83, 95, 95, 95, 95, 99, 104, 109, 126, 135, 135, 151, 151, 154, 155, 155, "…", 873, 873, 915, 915, 917, 917, 991, 991], "ζ = 1/4*": [13, 13, 29, 36, 36, 52, 52, 56, 56, 83, 83, 83, 89, 89, 103, 103, 108, 109, 128, 128, 134, 152, 153, 153, "…", 872, 872, 915, 915, 916, 916, 991, 991], "ζ = 1/2": [25, 25, 25, 25, 55, 55, 55, 55, 57, 57, 86, 86, 86, 86, 109, 109, 115, 115, 115, 115, 146, 146, 154, 154, 154, 154, 156, 156, 161, 161, 161, 161, 163, 163, 172, 172, 172, 172, 189, 189, 189, 189, 198, 198, 209, 209, 209, 209, "…", 769, 769, 854, 854, 872, 872, 872, 872, 916, 916, 916, 916, 991, 991]}}, "density_of_states": {"bin_width_cm-1": 50, "percent_of_modes": [2, 7, 7, 10, 11, 9, 10, 6, 6, 5, 4, 4, 5, 4, 2, 1, 1, 3, 2, 0]}, "mean_frequency_cm-1": 375, "mean_frequency_by_element_cm-1": {"La": 136, "Ta": 179, "O": 460}, "debye_temperature_of_the_mean_frequency_K": 719, "widest_gap_cm-1": 45, "branch_groups": [{"branches": 148, "range_cm-1": [0, 731], "kinetic_energy_percent": {"O": 68, "Ta": 28}}, {"branches": 2, "range_cm-1": [738, 769], "kinetic_energy_percent": {"O": 96}}, {"branches": 12, "range_cm-1": [814, 991], "kinetic_energy_percent": {"O": 98}}], "zero_point_energy_meV_per_atom": 69.7, "vibrational_free_energy_meV_per_atom": {"50 K": 69, "100 K": 68, "200 K": 58, "298 K": 41, "600 K": -45, "1000 K": -215}, "vibrational_entropy_J_per_K_mol_atoms": {"50 K": 1.7, "100 K": 5.2, "200 K": 13.0, "298 K": 19.7, "600 K": 34.5, "1000 K": 46.5}, "isochoric_heat_capacity_J_per_K_mol_atoms": {"50 K": 3.0, "100 K": 7.8, "200 K": 14.8, "298 K": 18.6, "600 K": 22.9, "1000 K": 24.1}, "isochoric_specific_heat_at_298_K_J_per_g_K": 0.295, "mean_on_site_force_constant_N_per_m": {"La": 185, "Ta": 485, "O": 244}, "rms_displacement_along_one_axis_at_298_K_Å": null, "rms_displacement_along_one_axis_at_0_K_Å": null, "rms_displacement_by_axis_at_298_K_Å": null}, "ground_state": {"method": "r²SCAN", "program": "dft", "energy_above_hull_meV_per_atom": 0, "magnetic_order": "none"}, "notes_on_the_results": {"notes": ["No mode is imaginary at the wavevectors that were calculated. Between them the interpolation dips to 18i cm⁻¹ in a few modes, which is probably its own error. Calculated directly at K, where it gave 18i, the lowest mode is 15 cm⁻¹.", "The optical frequencies at Γ are without the shift of the longitudinal modes, which takes none above the highest.", "The zone's boundary is listed only where a wave doubles the cell. The softest mode there has 84% of its kinetic energy on Ta and 16% on O, and moves the atoms mostly perpendicular to c. O moves furthest.", "The displacements are unsettled and may be far off, and the sums at 50 to 200 K are less sure than the rest, since they rest on the longest waves, which the interpolation makes too soft.", "The dispersion's lines are in the reciprocal axes of the conventional cell, and run from Γ up to the wave that doubles the primitive cell. A point with * is interpolated, which is least sure for the lowest branches, and can make a real mode imaginary. At ζ = 0 the longitudinal modes have their shift for that direction. Here the interpolation may well make the lowest modes too soft. Only the lowest and the highest modes are listed, and … stands for the rest.", "The remaining notes are on the crystal's structure and ground state.", "The ground state's band edges weren't searched for again with spin–orbit coupling, so its gap with that may be too wide."]}, "run_times": {"this_property": ["r²SCAN single point (54 atoms, 32 k-points): 62 s on 4 vCPUs (AMD EPYC).", "r²SCAN single point, 157 runs: from 28 s (54 atoms, 32 k-points) to 4.2 min (162 atoms, 18 k-points) on 16 vCPUs, summing to 4.2 h.", "r²SCAN DFPT permittivity and Born charges with their ground state (54 atoms, 32 k-points, further k-points of its own for the field's response): 59 s on 16 vCPUs (AMD EPYC).", "phonopy, phonon spectrum and thermal properties from given force constants (54 atoms): 31 s on 4 vCPUs (Intel Xeon).", "phonopy, phonon density of states from given force constants (54 atoms): 5 s on 4 vCPUs (Intel Xeon).", "phonopy, phonon dispersion from given force constants (54 atoms): 3 s on 4 vCPUs (Intel Xeon).", "Together these used 67 vCPU-hours."]}}